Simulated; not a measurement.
{"formula": "ZnGa4Sn", "space_group": "C2/m", "property": "electric field gradients and quadrupole couplings", "method": {"name": "r²SCAN", "program": "dft", "known_error": "In our tests on 74 crystals, 83 quadrupole couplings of various elements lay typically 10% from the measured ones, and within 25% four times in five, though small ones can be far off."}, "notes": ["The gradients are for atoms at rest. Vzz is the tensor's principal value of largest size. A coupling is the size of eQVzz/h, for the isotope's tabulated quadrupole moment Q (Stone, IAEA, INDC(NDS)-0833, 2021). A site's number counts its element's sites in the structure's order.", "Spin–orbit coupling is left out, which can move the gradients at and beside Sn. In our tests it moved some heavy elements' by next to nothing, and Bi's in Bi₂Se₃ by over half.", "The remaining notes are on the crystal's structure and ground state.", "r²SCAN puts grey tin, the reference for Sn, about 0.1 eV per atom too far below white tin, the metal (against the real difference in Mehl et al., arXiv:2010.07168). So a metal's formation energy can be about 0.1 eV too high for each Sn atom, as our fit to measured intermetallics also finds, with a wide scatter. That changes its energy above the hull only where elemental Sn is a competing phase."], "caution": "Some of these results are doubtful; see the notes after them.", "structure": {"cell": {"a": 14.446, "b": 5.83, "c": 6.119, "beta": 111.55}, "sites": [["Zn", "4i", 0.0515, 0, 0.7334], ["Ga", "4g", 0, 0.2815, 0], ["Ga", "4i", 0.1814, 0, 0.1998], ["Ga", "8j", 0.1138, 0.28, 0.4757], ["Sn", "4i", 0.2662, 0, 0.8401]], "relaxed_in": "r²SCAN", "starting_structure": "a calculated one from the Alexandria database"}, "values": {"sites": {"Zn": {"Vzz_1e21_V_per_m2": -2.36, "asymmetry": 0.79, "isotope": "67Zn", "quadrupole_coupling_size_MHz": 6.98, "highest_NQR_line_MHz": 1.91}, "Ga1": {"Vzz_1e21_V_per_m2": 6.13, "asymmetry": 0.26, "Vzz_axis": "at 90° to its shortest bond (to Ga)", "isotope": "69Ga", "quadrupole_coupling_size_MHz": 25.4, "highest_NQR_line_MHz": 12.8}, "Ga2": {"Vzz_1e21_V_per_m2": -3.84, "asymmetry": 0.89, "Vzz_axis": "towards a neighbouring Sn", "isotope": "69Ga", "quadrupole_coupling_size_MHz": 15.9, "highest_NQR_line_MHz": 8.92}, "Ga3": {"Vzz_1e21_V_per_m2": 4.43, "asymmetry": 0.91, "Vzz_axis": "at 84° to its shortest bond (to Ga)", "isotope": "69Ga", "quadrupole_coupling_size_MHz": 18.3, "highest_NQR_line_MHz": 10.3}, "Sn": {"Vzz_1e21_V_per_m2": 3.12, "asymmetry": 0.3}}}, "ground_state": {"method": "r²SCAN", "program": "dft", "energy_above_hull_meV_per_atom": 147, "magnetic_order": "none"}, "notes_on_the_results": {"notes": ["By Löwdin's projections, Ga1's p orbital along the axis of Vzz holds 0.60 electrons, and the two across it 0.75 each on average; Ga2's p orbital along the axis of Vzz holds 0.73 electrons, and the two across it 0.64 each on average; Ga3's p orbital along the axis of Vzz holds 0.62 electrons, and the two across it 0.70 each on average. These counts move charge from anions to cations, so they compare only between sites with like neighbours, and to about 0.03 electron. In our tests an imbalance of under 0.2 electron followed the gradient poorly.", "At Zn and Sn, a coarser mesh of k-points may change the gradient by up to a quarter, or by 0.04 × 10²¹ V/m² where it is small.", "Where the asymmetry is near 1, Vzz's sign and axis say little."]}, "run_times": {"this_property": ["r²SCAN single point with electric field gradients, 2 runs (12 atoms): 16 s (384 k-points) and 19 s (864 k-points) on 16 vCPUs (AMD EPYC).", "r²SCAN single point (12 atoms, 384 k-points): 18 s on 16 vCPUs (AMD EPYC).", "Together these used 14 vCPU-minutes."]}}